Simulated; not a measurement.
{"formula": "SrCa5Mg2", "space_group": "Immm", "property": "magnetic ground state among collinear orders", "method": {"name": "r²SCAN", "program": "dft", "known_error": "On metals with no moment on V to Ni or in an f shell in our tests, it told rightly whether a magnet has a net moment or is an antiferromagnet in 4 of 7, gave moments to 7 of 18 that have no magnetic order, and made weak magnets' moments several times too large. Its competing phases and elements may have used any of our builds. Put on one zero, their energies agreed within 0.13 meV per atom in nine of ten, but about one magnetic run in fifty ended in another state."}, "notes": ["The moments are spins alone, and a site's is that within a sphere whose radius is about 0.4 of its atom's shortest bond.", "A label such as Ca1 counts that element's sites, in the structure's order.", "The polarisation is averaged over about 0.1 eV."], "caution": "Some of these results are doubtful; see the notes after them.", "values": {"magnetic_order": "ferromagnetic", "kind_of_order_is_decided_in_this_method": false, "net_moment_μB_per_formula_unit": 0.41, "magnetisation_T": 0.015, "site_moments_μB": {"Sr": 0.09, "Ca1": -0.04, "Mg": 0.04}, "spin_polarisation_at_fermi_level_percent": 7, "list_of_orders": [{"order": "parallel spins", "energy_meV_per_magnetic_atom": 0}, {"order": "no moments", "energy_meV_per_magnetic_atom": 3.3}]}, "structure": {"cell": {"a": 3.968, "b": 11.416, "c": 14.09}, "sites": [["Sr", "2a", 0, 0, 0], ["Ca", "2d", 0.5, 0, 0.5], ["Ca", "8l", 0, 0.2204, 0.361], ["Mg", "4j", 0.5, 0, 0.2437]], "relaxed_in": "r²SCAN", "starting_structure": "a calculated one from the Alexandria database"}, "ground_state": {"method": "r²SCAN", "program": "dft", "energy_above_hull_meV_per_atom": 81}, "notes_on_the_results": {"notes": ["By their coarse meshes of k-points, the list's energies can be several meV off.", "The magnetic order is undecided, since no order with opposed spins was tried. The values are for parallel spins. DFT often gives a metal weak moments that the real one lacks, so this one's may not be real.", "This is the lowest state found from two collinear starts. The list's distances and energies, per Sr, are from rougher runs with fewer k-points, on the structure relaxed from parallel spins. With the two compared states relaxed and with the full k-points, the best other state lies 7.8 meV per Sr higher. Most of the moment lies outside the spheres of the atoms that count as magnetic, so these energies aren't couplings between those atoms' spins."]}}